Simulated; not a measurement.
{"formula": "BaAg2SiTe3Se", "space_group": "Cm", "property": "Bader charges", "method": {"name": "r²SCAN+rVV10, with Bader's analysis of the density", "program": "our DFT code", "known_error": "In our tests on over 100 crystals, our DFT code's and VASP's mean charges of an element differed by 0.01 e in the median, and by about 0.3 e at most, in perchlorates, where our DFT code's match a calculation with all the electrons."}, "notes": ["A Bader charge is not an oxidation state: in a salt it's usually smaller, and in an alloy it also counts how the atoms share the space.", "Our own script averages the atoms' charges, and gives any maximum of the density on a bond between two like atoms of a non-metal or metalloid to those atoms.", "The values leave out spin–orbit coupling.", "The remaining notes are on the crystal's structure and ground state.", "r²SCAN+rVV10 puts Cu's and Ag's filled d levels too high, so such a compound's gap is typically 0.6 to 1.1 eV too narrow, and can close."], "structure": {"cell": {"a": 8.71, "b": 10.627, "c": 6.682, "beta": 129}, "sites": [["Ag", "4b", 0, 0.2455, 0], ["Ba", "2a", 0.4704, 0, 0.4631], ["Si", "2a", 0.9923, 0, 0.5172], ["Te", "2a", 0.6442, 0, 0.1039], ["Te", "4b", 0.1497, 0.1951, 0.5064], ["Se", "2a", 0.0096, 0, 0.8706]], "relaxed_in": "r²SCAN+rVV10", "starting_structure": "a calculated one from the Open Quantum Materials Database"}, "values": {"mean_charges_e": {"Ag": 0.2, "Ba": 1.45, "Si": 1.31, "Te": -0.69, "Se": -1.09}, "mean_basin_volumes_Å3": {"Ag": 24.6, "Ba": 28.5, "Si": 13.3, "Te": 38.6, "Se": 33.4}}, "ground_state": {"method": "r²SCAN+rVV10", "program": "our DFT code", "energy_above_hull_meV_per_atom": 38, "magnetic_order": "none"}, "run_times": {"this_property": ["Our DFT code, r²SCAN+rVV10 single point with Bader charges (8 atoms, 168 k-points): 41 s on 4 vCPUs (AMD EPYC)."]}}